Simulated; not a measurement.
{"formula": "CaHPO4·2H2O", "space_group": "Cc", "property": "large polarons", "method": {"name": "r²SCAN+rVV10, by Fröhlich's model and Feynman's solution of it, from the band masses, the Born charges and the vibrations at Γ, with the response to a field in r²SCAN", "program": "dft", "known_error": "In our tests on six simple semiconductors and halides, the electrons' coupling lay within 20% of the value that follows from measurements in five (listed by Devreese, arXiv:cond-mat/0004497) and was half of it in CuCl (whose measured phonon we took from memory), and holes, edges of d or f bands and compounds of Pb, Bi or Po weren't tested."}, "notes": ["Masses are in electron masses, at the polar phonons' energy from each band edge, and α is the Fröhlich coupling. The model leaves out short-range forces, which can trap a carrier whatever its α.", "Here k is in the reciprocal vectors of the cell that is given.", "The remaining notes are on the crystal's structure and ground state.", "The gap in r²SCAN+rVV10 is typically 20 to 30% too narrow, by our tests."], "caution": "Some of these results are doubtful; see the notes after them.", "values": {"electron_frohlich_coupling": 2.54, "electron_polaron_binding_meV": 184, "electron_polaron_mass_m_e": 0.84, "hole_frohlich_coupling": 12.7, "hole_polaron_binding_meV": null, "hole_polaron_mass_m_e": null, "mean_longitudinal_polar_phonon_meV": 70}, "structure": {"cell": {"a": 6.279, "b": 15.057, "c": 5.773, "beta": 119.43}, "sites": [["Ca", "4a", 0, 0.171, 0], ["H", "4a", 0.0973, 0.4341, 0.0972], ["H", "4a", 0.2435, 0.0867, 0.5341], ["H", "4a", 0.2494, 0.0079, 0.3588], ["H", "4a", 0.2663, 0.4874, 0.753], ["H", "4a", 0.2919, 0.3296, 0.8895], ["P", "4a", 0.4823, 0.1771, 0.9857], ["O", "4a", 0.0731, 0.2822, 0.3099], ["O", "4a", 0.2199, 0.3683, 0.7276], ["O", "4a", 0.2475, 0.0732, 0.3688], ["O", "4a", 0.2622, 0.4482, 0.2377], ["O", "4a", 0.2879, 0.1059, 0.8517], ["O", "4a", 0.387, 0.2472, 0.1061]], "relaxed_in": "r²SCAN+rVV10", "starting_structure": "a measured one, of the deuterated compound, from the Crystallography Open Database"}, "ground_state": {"method": "r²SCAN+rVV10", "program": "dft", "energy_above_hull_meV_per_atom": 0, "magnetic_order": "none"}, "notes_on_the_results": {"notes": ["ε∞ is 2.47 and ε₀ is 6.06, and 1/ε∞ − 1/ε₀, as a mean over directions, is 0.238. The longitudinal polar modes that screen most lie between 32 and 155 meV. One mean stands for them only roughly.", "Electrons, at Γ: the conductivity mass is 0.50, and α uses ⟨√m⟩² = 0.51. Summed over the polar modes, α is 2.54, and with a mean phonon of 70 meV the length √(ħ/2mω) is 10.4 Å. The polaron is bound by 184 meV, and its mass is 0.84.", "Holes, at a point near k = (0.19, 0.83, −0.1): the conductivity mass is 9.8, and α uses ⟨√m⟩² = 13. Summed over the polar modes, α is 12.73, and with a mean phonon of 70 meV the length √(ħ/2mω) is 2.1 Å. The polaron is bound by 1400 meV, and its mass is 12000. With the band's anisotropy, the coupling is taken to add to the polaron's mass as α = 16.53 would in a round band. By direction and band, the masses run from about 4.1 to 43 or more, so one mass stands for them only roughly. The polaron's binding and mass count as no value, since so strongly coupled a carrier may well trap itself and hop, which a large polaron's model doesn't describe."]}, "run_times": {"this_property": ["r²SCAN+rVV10 finite-difference Γ-point phonons with their ground state (26 atoms, 40 k-points): 5.3 min on 16 vCPUs (Intel Xeon).", "r²SCAN DFPT permittivity and Born charges with their ground state (26 atoms, 40 k-points, further k-points of its own for the field's response): 14 s on 16 vCPUs (AMD EPYC).", "r²SCAN+rVV10 single point with band energies, 2 runs (26 atoms, 40 k-points): 19 s (bands at 105 k-points) and 33 s (bands at 393 k-points) on 16 vCPUs (Intel Xeon).", "r²SCAN+rVV10 single point with band energies (26 atoms, 40 k-points, bands at 1 k-point): 21 s on 4 vCPUs (Intel Xeon).", "Together these used 1.7 vCPU-hours."]}}